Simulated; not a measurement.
{"formula": "KNiRhF5", "space_group": "Imma", "property": "a calculation that gave no result", "of": {"calculation": "magnetocrystalline anisotropy", "settings": {"functional": "r2SCAN", "self-consistent": false}}, "method": {"name": "magnetocrystalline anisotropy, for the crystal as relaxed in r²SCAN+U (U = 2.4 eV on Ni)", "program": "dft"}, "notes": ["The remaining notes are on the crystal's structure and ground state.", "r²SCAN+U can choose the wrong magnetic order, or give one to a crystal that really has none."], "caution": "The crystal's structure or ground state is in some doubt; see the notes after the results.", "structure": {"cell": {"a": 5.504, "b": 7.465, "c": 10.825}, "sites": [["K", "4e", 0, 0.25, 0.5865], ["Ni", "4a", 0, 0, 0], ["Rh", "4c", 0.25, 0.25, 0.25], ["F", "4e", 0, 0.25, 0.9343], ["F", "16j", 0.2416, 0.0616, 0.3794]], "relaxed_in": "r²SCAN+U (U = 2.4 eV on Ni)", "starting_structure": "a calculated one, made by putting other elements into a structure from the Materials Project or the Crystallography Open Database and relaxing it with the learned potential PET-OMat"}, "ground_state": {"method": "r²SCAN+U", "program": "dft", "energy_above_hull_meV_per_atom": 54, "magnetic_order": "ferrimagnetic", "kind_of_order_is_decided_in_this_method": false}, "notes_on_the_results": {"notes": ["The anisotropy is not settled, since the spins' response to spin–orbit coupling comes out unstable. An unstable response may be the method's fault, or the calculated collinear order may be no minimum.", "The remaining notes are on the crystal's structure and ground state.", "The magnetic order is undecided, since the lowest states are too close to rank with confidence.", "The crystal comes out as a metal with its U, which suits insulators: a U favours moments, and an order of charges or orbitals that would open a gap can be missed."]}, "run_times": {"this_calculation": ["r²SCAN single point with force-theorem magnetic anisotropy, stopped by an error, 3 runs (16 atoms, 196 k-points, spin-polarised): 85 s to 3.6 min each on 16 vCPUs (Intel Xeon), summing to 7.4 min."]}}